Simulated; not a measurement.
{"formula": "Ti2TeS2", "space_group": "P2_1/m", "property": "plasma frequency and Fermi velocity", "method": {"name": "r²SCAN", "program": "The DFT code and BoltzTraP2 26.3.1", "known_error": "In our tests on 28 metals, its plasma frequencies missed the measured ones by 13% in the median and were mostly too high, most of all in the magnets Fe and FeSn, at 1.7 and 2.6 times the measured."}, "notes": ["BoltzTraP2 interpolated the bands from 5720 irreducible k-points. The sums over the Fermi surface are at 300 K, without spin–orbit coupling. The plasma frequency is Drude's, unscreened. All electrons are taken to have one mean free path λ, which isn't calculated. Correlations that make electrons heavier are left out."], "caution": "Some of these results are doubtful; see the notes after them.", "values": {"plasma_frequency_eV": 0.4, "rms_fermi_velocity_1e5_m_per_s": 1.53, "resistivity_times_mean_free_path_1e-16_ohm_m2": 551, "lowest_plasma_frequency_eV": 0.35, "highest_plasma_frequency_eV": 0.47, "resistivity_times_mean_free_path_along_best_axis_1e-16_ohm_m2": 394, "resistivity_times_mean_free_path_along_worst_axis_1e-16_ohm_m2": 797}, "structure": {"cell": {"a": 6.366, "b": 3.548, "c": 9.264, "beta": 104}, "sites": [["Ti", "2e", 0.1469, 0.25, 0.1905], ["Ti", "2e", 0.2797, 0.25, 0.5027], ["Te", "2e", 0.7377, 0.25, 0.0009], ["S", "2e", 0.5206, 0.25, 0.3374], ["S", "2e", 0.96, 0.25, 0.6472]], "relaxed_in": "r²SCAN", "starting_structure": "a calculated one from the Open Quantum Materials Database"}, "ground_state": {"method": "r²SCAN", "program": "dft", "energy_above_hull_meV_per_atom": 82, "magnetic_order": "none"}, "notes_on_the_results": {"notes": ["The plasma frequency is 0.47 eV at 4° from the normal to the bc plane and 0.35 across that direction, with a root mean square of 0.40. On their own k-mesh, these sums have 0.052 states per eV and atom at the Fermi level.", "The resistivity times λ is 394 × 10⁻¹⁶ Ω m² normal to the bc plane, 607 along b and 797 along c, with a harmonic mean of 551.", "In this method it has few carriers, whose number rests on a slight overlap of the bands, so these figures are only rough.", "The remaining notes are on the crystal's structure and ground state.", "The ground state's bands, in r²SCAN, touch or overlap only slightly, and that functional can close a real gap."]}, "run_times": {"this_property": ["r²SCAN single point with band energies, 13 runs (10 atoms, 216 k-points): from 13 s (bands at 110 k-points) to 64 s (bands at 1,430 k-points) on 16 vCPUs (Intel Xeon), summing to 7.3 min.", "BoltzTraP2, band interpolation and Boltzmann transport, 4 runs (10 atoms, 7 bands): from 3 s (110 irreducible k-points) to 23 s (2,093 irreducible k-points) on 4 vCPUs (AMD EPYC), summing to 33 s.", "BoltzTraP2, band interpolation and Boltzmann transport (10 atoms, 7 bands, 5,720 irreducible k-points): 85 s on 32 vCPUs (AMD EPYC).", "Together these used 2.7 vCPU-hours."]}}